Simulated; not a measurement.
{"formula": "La2PdPtCu", "space_group": "P2_1/m", "property": "orbital make-up of the electronic states", "method": {"name": "r²SCAN, with Löwdin's projections of the states", "program": "our DFT code", "known_error": "In our tests on 61 crystals, our DFT code and VASP agreed within 0.05 eV on a centre and 1 point on a share nine times in ten, but another choice of orbitals often changes a share by 10 to 60% of itself, and typically moves a centre by 0.1 eV, or by 0.3 for an early metal's d and 0.7 for a metal's p."}, "notes": ["Our DFT code projects the states on free atoms' orbitals, made orthogonal by Löwdin's method, and our own script averages over energy, so counts and shares are approximate.", "A shell's centre is the mean energy of the middle 80% of its filled states, over all its element's atoms, and its marks are the means around their 10% and 90% points. Its count includes its share of the bonds, so a formally empty shell has one too.", "Energies are from the Fermi level, and states are counted down to −12 eV, or −17 for La 5d. A shell may have gaps between its marks, so its centre is a mean and needn't be a level. Weight in a distant band can pull a mark far out, and the centre too.", "Densities of states are of both spins, and are converged to about 5%, except beside narrow peaks and in dips. Those at the Fermi level are averaged over about 0.1 eV, so beside a steep edge they take in its tail.", "The rest of the states lies in shells that aren't named, such as most elements' outer s, or in no orbital, as between the atoms. Most metals' empty p shells aren't projected on, so their neighbours' counts and shares take in part of that weight.", "The d shell of La is wide enough to take in part of the neighbours' states, so its weight in the filled states and at the Fermi level can be too high.", "The f shell of La is empty in the free atom, so its count is mixed in from other states, and its weight in the filled states and at the Fermi level depends much on the projection.", "These states are calculated without spin–orbit coupling, which would split Pt 5d."], "values": {"filled_shells": {"La 5d": {"electrons_per_atom": 2.1, "centre_eV": -2.52, "lower_mark_eV": -4.6, "upper_mark_eV": -0.3}, "La 4f": {"electrons_per_atom": 0.2, "centre_eV": -2.4, "lower_mark_eV": -4.1, "upper_mark_eV": -0.3}, "Pd 4d": {"electrons_per_atom": 9.2, "centre_eV": -3.42, "lower_mark_eV": -4.4, "upper_mark_eV": -2.1}, "Pt 5d": {"electrons_per_atom": 9.0, "centre_eV": -3.4, "lower_mark_eV": -4.2, "upper_mark_eV": -2.1}, "Cu 3d": {"electrons_per_atom": 9.7, "centre_eV": -2.62, "lower_mark_eV": -3.9, "upper_mark_eV": -1.9}}, "states_at_the_fermi_level_per_eV_per_atom": 0.57, "mean_states_per_eV_per_atom_in_ranges_from_the_fermi_level": {"−1.5 to 0 eV": 0.45, "−0.3 to 0 eV": 0.56, "0 to 0.3 eV": 0.58, "0 to 1.5 eV": 0.79}, "shares_at_the_fermi_level_percent": {"La 5d": 56, "La 4f": 6, "Pt 5d": 5, "Pd 4d": 4, "Cu 3d": 3, "the rest": 27}, "states_at_the_fermi_level_per_eV_per_atom_of_its_element": {"La 5d": 0.79, "La 4f": 0.079, "Pd 4d": 0.12, "Pt 5d": 0.13, "Cu 3d": 0.078}}, "structure": {"cell": {"a": 7.307, "b": 4.296, "c": 7.89, "beta": 112.35}, "sites": [["La", "2e", 0.0386, 0.25, 0.1976], ["La", "2e", 0.6124, 0.25, 0.3462], ["Pd", "2e", 0.0938, 0.25, 0.6111], ["Pt", "2e", 0.6799, 0.25, 0.8354], ["Cu", "2e", 0.3682, 0.25, 0.9471]], "relaxed_in": "r²SCAN", "starting_structure": "a calculated one from the Alexandria database"}, "ground_state": {"method": "r²SCAN", "program": "our DFT code", "energy_above_hull_meV_per_atom": 92, "magnetic_order": "none"}, "notes_on_the_results": {"notes": ["Within 1.5 eV of the Fermi level the density of states, per eV and atom and averaged over about 0.1 eV, is highest (0.98) at +1.30 eV. Within 1.5 eV of the Fermi level it is lowest (0.28) at −0.75 eV."]}, "run_times": {"this_property": ["Our DFT code, r²SCAN single point with density of states (10 atoms, 240 k-points, 1,350-point k-mesh for the density of states): 56 s on 16 vCPUs (Intel Xeon)."]}}